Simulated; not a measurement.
{"formula": "In4BrCl3", "space_group": "Pmn2_1", "property": "relaxed structure and formation energy", "method": {"name": "r²SCAN+rVV10", "program": "dft", "known_error": "On layered crystals in our tests, it missed measured formation enthalpies by 0.08 eV per atom and volumes by 1.9% on average. Its competing phases and elements may have used any of our builds. Put on one zero, their energies agreed within 0.13 meV per atom in nine of ten, but about one magnetic run in fifty ended in another state."}, "notes": ["The hull is built from a list of measured and predicted phases of these elements, in the same method. Most of those were relaxed by a learned potential and then loosely by DFT, which in a few left the potential's cell as it was.", "A label such as In1 counts that element's sites, in the structure's order.", "The formation energy is relative to fcc In, solid Br₂ and Cl₂ molecules.", "Our list of phases has no other structure of this formula, so none was compared.", "The gap of a halide in r²SCAN+rVV10 is typically 25 to 35% too narrow, by our tests."], "values": {"formation_energy_eV_per_atom": -0.912, "energy_above_hull_meV_per_atom": 31, "cohesive_energy_eV_per_atom": 2.91, "band_gap_eV": 2.27, "gap_is_direct": false, "least_direct_gap_eV": 2.32, "density_g_per_cm3": 4.43, "volume_Å3_per_atom": 30.28, "magnetic_order": "none", "dimensions_of_bonding": 2, "is_polar": true, "nearest_neighbours_Å": {"In–Cl": 2.82, "In–Br": 2.94}, "neighbours": {"In1": "3 Cl (1 at 2.82 and 2 at 3.16 Å) and 2 Br at 2.98 and 3.40 Å", "In2": "3 Cl (1 at 2.90 and 2 at 3.09 Å) and 1 Br at 2.94 Å [InCl₃Br, all to one side, with angles of 76, 77 and 146°; 1 more Cl at 3.55 Å]", "In3": "3 Cl (1 at 2.82, 1 at 2.89 and 1 at 3.00 Å) and 1 Br at 3.21 Å [InCl₃Br, all to one side, with angles of 75 to 144°; 1 more Cl at 3.49 Å]", "Br": "5 In at 2.94 to 3.40 Å", "Cl1": "4 In (1 at 2.82, 1 at 2.90 and 2 at 3.00 Å)", "Cl2": "4 In at 2.82 to 3.16 Å"}, "shortest_distances_of_other_pairs_Å": {"In–In": 3.99}, "lowest_mixture_of_other_formulas": [{"formula": "In7Cl9", "space_group": "Pa-3", "share_of_atoms": 0.667, "formation_energy_eV_per_atom": -1.137, "structure_is_from": "the Materials Project"}, {"formula": "InBr", "space_group": "Cmcm", "share_of_atoms": 0.25, "formation_energy_eV_per_atom": -0.741, "structure_is_from": "the Materials Project"}, {"formula": "In", "share_of_atoms": 0.083}], "energy_above_that_mixture_meV_per_atom": 31}, "structure": {"cell": {"a": 11.804, "b": 6.642, "c": 6.179}, "sites": [["In", "2a", 0, 0.2004, 0.0048], ["In", "2a", 0, 0.7619, 0.5], ["In", "4b", 0.2358, 0.7695, 0.9615], ["Br", "2a", 0, 0.3208, 0.5403], ["Cl", "2a", 0, 0.6232, 0.0543], ["Cl", "4b", 0.2502, 0.6521, 0.4114]], "relaxed_in": "r²SCAN+rVV10", "before_relaxation": {"source": "a calculated one from the Alexandria database", "space_group": "Pmn2_1", "cell": {"a": 12.702, "b": 6.788, "c": 6.442}, "sites": [["In", "2a", 0, 0.2294, 0], ["In", "2a", 0, 0.7421, 0.4949], ["In", "4b", 0.2405, 0.7462, 0.9882], ["Br", "2a", 0, 0.2917, 0.5129], ["Cl", "2a", 0, 0.6555, 0.0276], ["Cl", "4b", 0.2497, 0.6785, 0.4592]]}}, "notes_on_the_results": {"notes": ["DFT reaches this structure both by itself and after a learned potential has taken the relaxation's first steps. No distortion of lower symmetry was looked for, except any that an order of spins or orbitals brings, so the crystal may be unstable against one.", "Through its 2 Br and 3 Cl, In1 shares edges with 5 In, and corners with 7 In (In–Br/Cl–In 79 to 151°). Through its 1 Br and 3 Cl, In2 shares edges with 5 In, and corners with 3 In (In–Br/Cl–In 110 to 142°). Through its 1 Br and 3 Cl, In3 shares edges with 4 In, and corners with 5 In (In–Br/Cl–In 79 to 152°).", "The strongest bonds, judged by their lengths, form layers, and the shortest contact between those is In–Br at 3.72 Å.", "The relaxed crystal is itself among the listed phases, one from Alexandria.", "No moments survive from a start with parallel spins.", "The band gap is indirect, from the zone-boundary point k = (0.5, 0.5, 0.5) to a point near k = (0.33, 0.5, 0.4). At their nearest, the two edges' k-points lie 0.13 Å⁻¹ apart. The least direct gap lies at a point near k = (0.33, 0.5, 0.4). Here k is in the reciprocal axes of the conventional cell."]}, "run_times": {"relaxation_and_ground_state": ["The learned potential PET-MAD, first guess at the structure, which DFT may not use (16 atoms): 10 s on 4 vCPUs (AMD EPYC).", "r²SCAN+rVV10 single point, 2 runs (16 atoms, 18 k-points, spin-polarised): 31 to 43 s each on 4 vCPUs (Intel Xeon Platinum 8488C).", "r²SCAN+rVV10 relaxation, 4 runs (16 atoms): from 31 s (18 k-points, 4 steps) to 2.4 min (72 k-points, 2 steps) on 4 vCPUs, summing to 4.1 min.", "r²SCAN+rVV10 single point with band energies, 3 runs (16 atoms, 24 k-points): from 23 s (bands at 7 k-points) to 87 s (bands at 58 k-points) on 4 vCPUs (Intel Xeon), summing to 2.4 min.", "Together these used 31 vCPU-minutes."]}}